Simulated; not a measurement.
{"property": "core-level binding energies and their shifts (XPS)", "surface": "bare α-Al₂O₃(0001)", "species": "AlMe2(OiPr) (isopropoxodimethylaluminium), after a reaction on the surface. It is split into C4H10AlO (bonded to the surface's Al and O) and CH3 (bonded to the surface's Al). Within the adsorbate 1 Al–C bond opened.", "structure_from": "r²SCAN+rVV10 in our DFT code relaxed it, after a search with a learned potential. That search was for the whole adsorbate and met this product on the way, so other products may lie lower, and the barrier to it wasn't calculated. In that functional it lies at -5.14 eV from the clean slab and the free adsorbate.", "series": ["Core levels of the products of the adsorption of compounds of Al on bare α-Al₂O₃(0001), changing the ligands", "Core levels of the products of the adsorption of AlMe2(OiPr) on bare oxides, changing the oxide", "Core levels of the products of the adsorption of AlMe2(OiPr) on α-Al₂O₃(0001), changing how the surface is ended"], "slab": "The slab was cut from the bulk crystal, with 4 Al–O₃–Al layers, of which the lowest is held. Its back is bare and relaxed. Here its cell has 57 Al, 85 O, 5 C and 13 H in all, on 1.37 nm², which makes 0.73 of the added species per nm².", "definition": "A binding energy is the energy that takes one electron out of that atom's core shell, with the other electrons relaxed and the nuclei held, as in the main line of an X-ray photoelectron spectrum (XPS). It counts from the clean face's vacuum level, with the substrate's own lines held where they are on the clean face, as spectra are aligned in practice. A measured spectrum counts from the sample's Fermi level, and so lies several eV lower, so it's the distances between the lines here, the substrate's included, that compare with one. A shift is this line less the other, so that a positive one is a higher binding energy. Its initial-state part is the change in the depth of the shell's Kohn–Sham level without a hole, and its final-state part is the rest, which is negative where the hole is better screened. Satellites, multiplets and vibrations are left out.", "method": "Plane-wave PAW DFT in VASP 6.6.1, in r²SCAN, HSE06 and PBEsol, all on that one structure, with a cutoff of 450 eV, real-space projectors, Gaussian smearing of 0.05 eV, the Γ point, and the Coulomb kernel cut off across the vacuum. The PAW files are Al_GW, O, C and H. Each energy is the difference of two self-consistent total energies, with and without the hole (ΔSCF). The hole is spherical and has no spin, and the rest of the core is frozen. The runs have no spin. The electron leaves the slab. Our own classical correction turns the thin slab, with a hole in every cell, into a thick solid with one hole. It treats the hole as a charge in a layered dielectric (after Komsa and Pasquarello, Phys. Rev. Lett. 110, 095505, 2013), whose permittivity is the slab's own answer to a field in r²SCAN. With a hole the bands' fillings are held, with few or no empty bands, so VASP's warnings of too few bands and of their order are expected. The energy is minimised until a step gains under 3 meV, or for at most 16 steps (twice, if those still gain over 30), in PBEsol from the ground state's orbitals, and then in each other functional from the last one's. That aims at the state which grows out of the ground state, though where the hole pulls an empty level down, electrons can drift into it. Charges are Bader's, from critic2, and count the hole's own. They're only a rough guide to a shift, since a hole makes its atom's basin swell, and the border between two atoms of one element moves easily. So a species' gain of Bader electrons overstates what the hole draws from the slab, most of all where its atom is bonded to the surface. A bond here is a distance within about 0.4 Å of the sum of two covalent radii. For H that is 0.3 Å, so a line's fragment may be named without an H that bridges to the surface.", "scale": "The calculation gives only differences, so each functional is made to match one measured line of each element, which no shift depends on: Al 2p3/2 at 72.7 eV from the Fermi level in aluminium (as given by Preobrajenski et al., 2021), with HSE06 made to match r²SCAN on AlCl3 gas instead; O 1s at 539.9 eV in H2O gas (as given by Ozaki et al., 2016); C 1s at 290.84 eV in CH4 gas (as given by Wang and Chong, 2025). ", "known_errors": "Our lab check was on OH, water and small molecules on oxides, half of them on TiO₂. r²SCAN missed 14 measured shifts between two lines of one element in one sample by 0.30 eV on average, or 11% of their mean size (HSE06 by 0.31 eV and PBEsol by 0.29 eV), and by 1.1 at most, and had the right sign in 14 of the 14 of 0.2 eV or more. It missed 4 distances between lines of unlike elements by 0.34 eV on average, or 0.16% (HSE06 by 0.26 eV and PBEsol by 0.53 eV), and by 0.5 at most. That met our own marks. It had no case like this one, with such a species on this sort of substrate, so these values' errors may be larger. The scale of Al is set in a metallic crystal, and carries over to other materials less well. On such scales r²SCAN's binding energies of gases were off from measurements by -0.1 to +0.1 eV for Sn, -1.2 to -0.3 eV for Ti, -1.1 to -0.3 eV for Cr, +0.3 to +0.4 eV for Fe and +0.2 to +0.9 eV for Co (at most 0.3%), and no other element was tested. A distance between such a line and another element's has that error too, and shifts between like compounds should be surer. On the molecules by which we chose the PAW files, r²SCAN's shifts differed on average from those of all-electron PySCF, whose whole core relaxes, by 0.15 eV for Al (6%; 6 molecules; 0.09 eV in the final-state part alone), 0.03 eV for O (2%; 8 molecules; 0.05 eV in the final-state part alone) and 0.05 eV for C (1%; 10 molecules; 0.03 eV in the final-state part alone). In tests on a few insulators and semiconductors, a line moved by 0.03 eV on average and 0.16 at most with the holes twice as far apart, at the same coverage (21 holes, in PBEsol); by 0.03 eV on average and 0.10 at most with a thicker slab (9 holes, in PBEsol); by 0.01 eV on average and 0.08 at most with a finer k-mesh (15 holes, in PBEsol); by 0.03 eV on average and 0.13 at most with a cutoff of 600 eV and exact projectors (9 holes, in r²SCAN). Between our thin slabs of one compound, the distance of the substrate's own lines from each other varies by up to about 0.4 eV (0.7 in SrTiO₃). No shift of a surface species from a free molecule was checked against measurements, and such a one also has the error of the face's vacuum level. The lines are for this coverage, and include the field of the species in the other cells. In three PBEsol tests outside metals, a quarter of the coverage moved a line by 0.14 to 0.37 eV, or 14 to 27% of the species' change to the vacuum level. A line also depends on its structure: bonds 0.02 Å shorter moved one molecule's Hf 4f by 0.22 eV.", "substrate": {"about": "Its own lines are of a hole on one atom near the clean slab's middle, which is only 3 Å under its outermost atoms, moved by their initial-state shifts to the mean of that element's atoms there.", "binding_energy_eV": {"Al 2p3/2": {"r²SCAN": 78.69, "HSE06": 78.57, "PBEsol": 78.47}, "O 1s": {"r²SCAN": 535.34, "HSE06": 535.24, "PBEsol": 535.46}}, "electronic_permittivity_in_the_slab's_middle_in_r²SCAN": 3.2, "change_of_the_vacuum_level_from_the_clean_face's_in_r²SCAN_eV": -0.51}, "lines": [{"line": "Al 2p3/2", "atom": "Al1", "which_is": "Al in C4H10AlO, bonded to O and C, and to 3 O of the surface", "atoms_like_it_with_itself": 1, "bond_lengths_ang": {"O": [1.9], "C": [2.11], "surface O": [1.84, 1.88, 1.92]}, "height_over_the_clean_face's_outermost_heavy_atom_ang": 1.1, "binding_energy_eV": {"r²SCAN": 80.01, "HSE06": 79.95, "PBEsol": 79.75}, "shifts": [{"from": "the substrate's own line", "eV": {"r²SCAN": 1.32, "HSE06": 1.38, "PBEsol": 1.28}, "initial-state_part_in_r²SCAN_eV": 1.28, "final-state_part_in_r²SCAN_eV": 0.04}, {"from": "free AlMe2(OiPr)'s Al bonded to O and 2 C", "eV": {"r²SCAN": 0.57, "HSE06": 0.52, "PBEsol": 0.38}, "initial-state_part_in_r²SCAN_eV": 1.77, "final-state_part_in_r²SCAN_eV": -1.2}], "in_r²SCAN": {"bader_charge_without_and_with_the_hole_e": [2.47, 2.73], "species'_gain_of_bader_electrons_with_the_hole": 0.31, "correction_for_the_hole's_images_already_included_eV": 2.37}}, {"line": "O 1s", "atom": "O2", "which_is": "O in C4H10AlO, bonded to C and Al, and to Al of the surface", "atoms_like_it_with_itself": 1, "bond_lengths_ang": {"C": [1.45], "Al": [1.9], "surface Al": [1.86]}, "height_over_the_clean_face's_outermost_heavy_atom_ang": 1.9, "binding_energy_eV": {"r²SCAN": 537.55, "HSE06": 537.51, "PBEsol": 537.65}, "shifts": [{"from": "the substrate's own line", "eV": {"r²SCAN": 2.21, "HSE06": 2.28, "PBEsol": 2.18}, "initial-state_part_in_r²SCAN_eV": 1.88, "final-state_part_in_r²SCAN_eV": 0.33}, {"from": "free AlMe2(OiPr)'s O bonded to C and Al", "eV": {"r²SCAN": 0.75, "HSE06": 0.77, "PBEsol": 0.73}, "initial-state_part_in_r²SCAN_eV": 1.68, "final-state_part_in_r²SCAN_eV": -0.93}], "in_r²SCAN": {"bader_charge_without_and_with_the_hole_e": [-1.43, -0.82], "species'_gain_of_bader_electrons_with_the_hole": 0.15, "correction_for_the_hole's_images_already_included_eV": 2.49}}, {"line": "C 1s", "atom": "C3", "which_is": "C in C4H10AlO, bonded to 3 H and Al, and to Al of the surface", "atoms_like_it_with_itself": 1, "bond_lengths_ang": {"H": [1.09, 1.1, 1.12], "Al": [2.11], "surface Al": [2.25]}, "height_over_the_clean_face's_outermost_heavy_atom_ang": 2.3, "binding_energy_eV": {"r²SCAN": 289.76, "HSE06": 289.79, "PBEsol": 289.83}, "shifts": [{"from": "free AlMe2(OiPr)'s C bonded to 3 H and Al", "eV": {"r²SCAN": 0.18, "HSE06": 0.18, "PBEsol": 0.16}, "initial-state_part_in_r²SCAN_eV": 1.24, "final-state_part_in_r²SCAN_eV": -1.06}], "in_r²SCAN": {"bader_charge_without_and_with_the_hole_e": [-0.81, -1.4], "species'_gain_of_bader_electrons_with_the_hole": 0.15, "correction_for_the_hole's_images_already_included_eV": 2.49}}, {"line": "C 1s", "atom": "C4", "which_is": "C in CH3, bonded to 3 H, and to Al of the surface", "atoms_like_it_with_itself": 1, "bond_lengths_ang": {"H": [1.09, 1.1, 1.11], "surface Al": [2.0]}, "height_over_the_clean_face's_outermost_heavy_atom_ang": 2.4, "binding_energy_eV": {"r²SCAN": 288.85, "HSE06": 288.87, "PBEsol": 288.94}, "shifts": [{"from": "free AlMe2(OiPr)'s C bonded to 3 H and Al", "eV": {"r²SCAN": -0.73, "HSE06": -0.75, "PBEsol": -0.73}, "initial-state_part_in_r²SCAN_eV": 0.27, "final-state_part_in_r²SCAN_eV": -1.0}], "in_r²SCAN": {"bader_charge_without_and_with_the_hole_e": [-0.73, -1.33], "species'_gain_of_bader_electrons_with_the_hole": 0.17, "correction_for_the_hole's_images_already_included_eV": 2.52}}, {"line": "C 1s", "atom": "C5", "which_is": "C in C4H10AlO, bonded to H, O and 2 C", "atoms_like_it_with_itself": 1, "bond_lengths_ang": {"H": [1.1], "O": [1.45], "C": [1.52, 1.52]}, "height_over_the_clean_face's_outermost_heavy_atom_ang": 3.1, "binding_energy_eV": {"r²SCAN": 292.08, "HSE06": 292.14, "PBEsol": 292.1}, "shifts": [{"from": "free AlMe2(OiPr)'s C bonded to H, O and 2 C", "eV": {"r²SCAN": 0.19, "HSE06": 0.2, "PBEsol": 0.16}, "initial-state_part_in_r²SCAN_eV": 1.02, "final-state_part_in_r²SCAN_eV": -0.83}], "in_r²SCAN": {"bader_charge_without_and_with_the_hole_e": [0.57, -0.57], "species'_gain_of_bader_electrons_with_the_hole": 0.12, "correction_for_the_hole's_images_already_included_eV": 2.62}}, {"line": "C 1s", "atom": "C6", "which_is": "C in C4H10AlO, bonded to 3 H and C", "atoms_like_it_with_itself": 2, "bond_lengths_ang": {"H": [1.09, 1.09, 1.09], "C": [1.52]}, "height_over_the_clean_face's_outermost_heavy_atom_ang": 2.9, "binding_energy_eV": {"r²SCAN": 290.09, "HSE06": 290.1, "PBEsol": 290.08}, "shifts": [{"from": "free AlMe2(OiPr)'s C bonded to 3 H and C", "eV": {"r²SCAN": -0.2, "HSE06": -0.2, "PBEsol": -0.24}, "initial-state_part_in_r²SCAN_eV": 0.69, "final-state_part_in_r²SCAN_eV": -0.89}], "in_r²SCAN": {"bader_charge_without_and_with_the_hole_e": [-0.01, -1.11], "species'_gain_of_bader_electrons_with_the_hole": 0.09, "range_of_the_like_atoms'_initial-state_shifts_from_this_one_eV": [0.0, 0.19], "correction_for_the_hole's_images_already_included_eV": 2.61}}, {"line": "O 1s", "atom": "O7", "which_is": "surface O bonded to 3 Al, and to Al of the species", "atoms_like_it_with_itself": 3, "bond_lengths_ang": {"Al": [1.79, 1.85, 1.97], "species Al": [1.92]}, "height_over_the_clean_face's_outermost_heavy_atom_ang": -0.2, "binding_energy_eV": {"r²SCAN": 536.29, "HSE06": 536.22, "PBEsol": 536.4}, "shifts": [{"from": "the substrate's own line", "eV": {"r²SCAN": 0.95, "HSE06": 0.98, "PBEsol": 0.94}, "initial-state_part_in_r²SCAN_eV": 0.63, "final-state_part_in_r²SCAN_eV": 0.32}], "in_r²SCAN": {"bader_charge_without_and_with_the_hole_e": [-1.67, -0.96], "range_of_the_like_atoms'_initial-state_shifts_from_this_one_eV": [-0.05, 0.2], "correction_for_the_hole's_images_already_included_eV": 2.25}}, {"line": "Al 2p3/2", "atom": "Al8", "which_is": "surface Al bonded to 3 O, and to O of the species", "atoms_like_it_with_itself": 1, "bond_lengths_ang": {"O": [1.72, 1.72, 1.79], "species O": [1.86]}, "height_over_the_clean_face's_outermost_heavy_atom_ang": 0.4, "binding_energy_eV": {"r²SCAN": 78.93, "HSE06": 78.88, "PBEsol": 78.8}, "shifts": [{"from": "the substrate's own line", "eV": {"r²SCAN": 0.24, "HSE06": 0.3, "PBEsol": 0.33}, "initial-state_part_in_r²SCAN_eV": -0.08, "final-state_part_in_r²SCAN_eV": 0.32}], "in_r²SCAN": {"bader_charge_without_and_with_the_hole_e": [2.48, 2.94], "correction_for_the_hole's_images_already_included_eV": 2.29}}, {"line": "Al 2p3/2", "atom": "Al9", "which_is": "surface Al bonded to 3 O, and to C of the species", "atoms_like_it_with_itself": 1, "bond_lengths_ang": {"O": [1.74, 1.74, 1.84], "species C": [2.0]}, "height_over_the_clean_face's_outermost_heavy_atom_ang": 0.5, "binding_energy_eV": {"r²SCAN": 78.08, "HSE06": 77.99, "PBEsol": 77.99}, "shifts": [{"from": "the substrate's own line", "eV": {"r²SCAN": -0.61, "HSE06": -0.58, "PBEsol": -0.49}, "initial-state_part_in_r²SCAN_eV": -0.87, "final-state_part_in_r²SCAN_eV": 0.26}], "in_r²SCAN": {"bader_charge_without_and_with_the_hole_e": [2.44, 2.81], "correction_for_the_hole's_images_already_included_eV": 2.31}}, {"line": "Al 2p3/2", "atom": "Al10", "which_is": "surface Al bonded to 3 O, and to C of the species", "atoms_like_it_with_itself": 1, "bond_lengths_ang": {"O": [1.7, 1.71, 1.77], "species C": [2.25]}, "height_over_the_clean_face's_outermost_heavy_atom_ang": 0.3, "binding_energy_eV": {"r²SCAN": 79.28, "HSE06": 79.22, "PBEsol": 79.12}, "shifts": [{"from": "the substrate's own line", "eV": {"r²SCAN": 0.58, "HSE06": 0.65, "PBEsol": 0.64}, "initial-state_part_in_r²SCAN_eV": 0.31, "final-state_part_in_r²SCAN_eV": 0.27}], "in_r²SCAN": {"bader_charge_without_and_with_the_hole_e": [2.46, 2.85], "correction_for_the_hole's_images_already_included_eV": 2.28}}], "agreement_of_the_functionals": {"shifts_whose_sign_they_agree_on": 12, "shifts_whose_sign_they_disagree_on": 0, "their_mean_span": "0.07 eV, or 10% of the shifts' mean size"}, "clean_face's_top_atoms'_binding_energies_in_r²SCAN_eV": ["Al bonded to 3 O, 0.0 Å deep: 79.04", "O bonded to 3 Al, 0.1 Å deep: 535.48", "Al bonded to 6 O, 1.0 Å deep: 78.19", "Al bonded to 6 O, 1.3 Å deep: 78.65"], "structure": {"about": "In Å, with z along the outward normal. The atoms with lines are numbered, and the rest of the species and the slab's nearest atoms follow.", "cell_ang": [[12.576, 0.0, 0.0], [-6.288, 10.891, 0.0], [0.0, 0.0, 22.0]], "atoms": ["Al1 0.00 0.00 0.00", "O2 -1.17 1.21 0.87", "C3 -0.09 -1.69 1.25", "C4 2.28 0.67 1.37", "C5 -1.97 1.12 2.08", "C6 -3.14 0.18 1.88", "O7 -0.13 1.45 -1.25", "Al8 -1.71 2.09 -0.68", "Al9 2.80 0.62 -0.56", "Al10 -0.77 -2.52 -0.72", "H 1.26 0.95 1.68", "H 2.86 1.50 1.79", "H 2.54 -0.23 1.93", "H 0.90 -2.11 1.42", "H -0.78 -2.57 1.33", "H -0.40 -1.19 2.18", "C -2.41 2.52 2.45", "H -3.68 0.06 2.82", "H -2.82 -0.80 1.53", "H -3.83 0.60 1.13", "H -1.30 0.73 2.86", "H -1.55 3.18 2.56", "H -3.07 2.92 1.67", "H -2.97 2.51 3.38", "O 0.74 -3.09 -1.23", "O -2.06 -3.55 -1.16", "O -1.96 3.72 -1.16", "O -2.97 1.09 -1.27", "O 4.29 0.01 -1.19", "O 2.51 2.18 -1.27", "O -1.06 -0.86 -1.24", "O 1.41 -0.44 -1.16", "Al 1.01 2.63 -2.09", "Al 0.09 0.08 -2.65", "O 1.27 1.21 -3.42", "O -0.40 3.11 -3.33", "O -1.50 0.50 -3.41", "O 0.60 4.13 -1.18", "O 6.99 0.68 -1.19", "O -3.71 -1.54 -1.19", "Al 1.87 -1.99 -2.07", "Al -1.70 -5.10 -2.04", "Al -2.62 -0.44 -2.12", "Al -3.48 4.18 -2.03", "Al 5.44 1.09 -2.04", "O -0.18 -5.53 -1.18", "O -2.32 -1.89 -3.34", "O -0.60 -4.16 -3.35"]}, "run_times": ["the ground state of a slab in VASP, in PBEsol and then r²SCAN and then HSE06, with its answer to a field (160 atoms): 1,800 s on 16 vCPUs (AMD EPYC).", "a core hole of a slab in VASP, in PBEsol and then r²SCAN and then HSE06, 10 runs (160 atoms): 800 to 1,533 s each on 16 vCPUs (AMD EPYC, Intel Xeon)."]}